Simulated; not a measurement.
{"formula": "AlN", "space_group": "P6_3mc", "property": "the electronic and static permittivities, Born charges and optical vibrations at Γ", "method": {"name": "the dielectric response, starting from the crystal as relaxed in r²SCAN+rVV10", "program": "our DFT code", "run_in": "r²SCAN+rVV10", "as_run": ["Our DFT code calculated the response to a field by perturbation theory in r²SCAN, and the vibrations at Γ from displacements in r²SCAN+rVV10, for the relaxed crystal."], "by_quantity": ["birefringence: r²SCAN, of the electrons alone, at long wavelengths; in size", "electronic permittivity: r²SCAN", "refractive index: r²SCAN, of the electrons alone, at long wavelengths"], "in_general": "Perturbation theory gives the electronic permittivity and, except in most magnets, the Born charges. Where it can't take the ground state's functional, another stands in. Harmonic vibrations give the ions' part. Against measurements, r²SCAN's electronic permittivity was typically 5% off (HSE06's 2%), at worst 31% high or 66% low, and the top frequency 3%. Across 120 crystals, r²SCAN's static permittivity was typically 4% off below 20, and 21% above. Our DFT code gives the electrons' response and force constants. A repeat uses VASP. Our own scripts take slopes where runs give only forces or Berry phases, impose symmetry and sum rules, find the modes, and apply Gonze and Lee's formulas."}, "notes": ["Our DFT code calculated the response to a field by perturbation theory in r²SCAN, and the vibrations at Γ from displacements in r²SCAN+rVV10, for the relaxed crystal."], "structure": {"cell": {"a": 3.103, "c": 4.972}, "sites": [["Al", "2b", "1/3", "2/3", 0], ["N", "2b", "1/3", "2/3", 0.3817]], "relaxed_in": "r²SCAN+rVV10", "starting_structure": "a measured one from the Crystallography Open Database"}, "values": {"electronic_permittivity": "4.2 (in r²SCAN)", "static_permittivity": 8.1, "refractive_index": "2.048 (in r²SCAN)", "birefringence": "0.047 (in r²SCAN)", "lowest_optical_vibration_at_Γ_in_cm⁻¹": 249, "highest_vibration_at_Γ_without_the_longitudinal_shift_in_cm⁻¹": 742, "highest_vibration_at_Γ_with_the_longitudinal_shift_in_cm⁻¹": 928}, "notes_on_the_results": {"notes": ["Electronic permittivity ε∞, with the ions held: 4.13 in the plane of a and b and 4.32 along c, with a mean of 4.20. Well below the gap and above the vibrations, the mean gives a refractive index of 2.048, and the birefringence is 0.047, with the higher index for a field along c.", "Born charges in e, as means over directions: Al +2.58, N −2.58. For a shift and a field along c they are +2.68 and −2.68.", "Static permittivity, with the ions free and the cell held: 7.67 in the plane of a and b and 9.07 along c, with a mean of 8.14. Of the 3.94 that the ions add to the mean, 2.36 comes from the vibration at 681 cm⁻¹ (kinetic energy 66% N and 34% Al) and 1.58 from that at 624 cm⁻¹ (66% N and 34% Al). The polar vibrations' mean frequency, weighted by what each adds and taken over inverse squares, is 656 cm⁻¹.", "Optical vibrations at Γ, without the longitudinal shift, in cm⁻¹: 249 (×2), 561, 624*, 668 (×2), 681* (×2), 742. Those marked * are infrared-active. The lowest one's kinetic energy is 71% Al and 29% N, and the highest one's 100% N. With the field that a long polar wave brings, the highest frequency in any direction is 928 cm⁻¹, and that vibration's kinetic energy is 66% N and 34% Al."]}, "run_times": {"this_calculation": ["Our DFT code, r²SCAN+rVV10 finite-difference Γ-point phonons with their ground state (4 atoms, 320 k-points): 29 s on 4 vCPUs (Intel Xeon).", "Our DFT code, r²SCAN DFPT permittivity and Born charges with their ground state (4 atoms, 320 k-points, 384-point k-mesh for the field's response in a reduced basis): 19 s on 4 vCPUs (Intel Xeon).", "Together these used 3.2 vCPU-minutes."]}}